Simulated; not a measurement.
{"formula": "TiCo2Al3", "space_group": "P4/mmm", "property": "barrier to an atom's migration", "of": {"atom": "Ti", "mechanism": "vacancy", "path": "the easiest"}, "method": {"name": "r²SCAN in a supercell, on paths from nudged elastic bands in the learned potential PET-OMat", "program": "Our DFT code, with UPET 0.3.1 and ASE 3.30 for the paths", "known_error": ""}, "notes": ["The barrier is the least energy, above the lowest form of one isolated vacancy, at which the hops that were found join into an endless path. The energy to make the vacancy, its binding to other defects, and zero-point motion are left out.", "The supercell has 72 atoms and repeats every 10.2 Å, with the crystal's lattice held. The vacancy is neutral, since the crystal is a metal.", "The potential's own figures and the size corrections come from structures that the learned potential PET-OMat relaxed and DFT didn't. The potential was trained on PBE.", "Each energy has its own size correction, for the strain between the defect and its periodic copies, which the potential finds in a cell of 288 atoms.", "PET-OMat takes no spins as input, and learned mostly from parallel ones.", "Fixed settings of the search for hops, unless a run says otherwise: BFGS relaxes the defect's forms to 0.015 eV/Å or for 150 steps, whichever comes first. Each hop is first relaxed halfway along, in up to 5 of the roomiest ways past the atoms in between. Only hops that may bear on a barrier, and a few more, get a band, by one of those ways. Another way gets one only if its middle lies below that band's top, so a lower way can be missed. A band starts with 5 to 9 images between its ends, and has springs of 1 eV/Å² and the improved tangent. FIRE moves it to 0.3 eV/Å or for 25 steps, and then, with its top image climbing and looser limits for the others, to 0.04 eV/Å or for 80 steps. A band that passes a resting place is split there. A top image that hasn't settled is then moved on its own, by BFGS. A hop is given up if its ends relax to other places, if over 0.12 eV/Å is left on its top image, or if an atom jumps over 2.2 Å between images. In a larger cell BFGS relaxes each form and saddle to 0.01 eV/Å or for 110 steps, with a saddle kept from moving along its unstable mode, or along its band if none is found. It counts as lost there if its fastest atom's distance to one of its 4 nearest neighbours changes by over 0.3 Å. Any band still running 120 minutes into the search is stopped, and so is any relaxation at 180 minutes.", "Fixed settings of the denser bands in PET-OMat: up to 12 hops that still have no saddle, and may decide the easiest path or the barrier that was asked for, get such bands from two starts, and keep the lower. Those have 7 to 35 images between their ends, whatever number the run has set, and springs of 5 eV/Å². FIRE moves them whole for up to 250 steps, and only then do their top images climb, by BFGS. They are given up 220 minutes into the search, and in this potential the search's other two limits on time are 180 minutes longer than usual.", "Fixed settings of DFT's correction of a hop: it takes up to 10 quasi-Newton steps, which start from the potential's force constants and move no atom over 0.2 Å. They end once the next is predicted to change the energy by under 0.02 eV, or 0.06 after the last that is allowed, and that change is added. A saddle whose first forces reach 0.15 eV/Å (rms) is also tested by a step off it, if any step is left.", "The remaining notes are on the crystal's structure and ground state.", "r²SCAN puts the magnetic metals Cr, Fe and Co too low in energy beside many of their compounds, so one that has been made can seem unstable, most of all where that element is among its competing phases.", "r²SCAN can give a metal moments that are too large, or that the real one lacks, and can choose the wrong order."], "caution": "Some of these results are doubtful; see the notes after them.", "values": {"barrier_eV": 1.52, "path_crosses_the_crystal": "in the ab plane", "hops_calculated_in_DFT": [{"between": "two Ti sites", "length_Å": 2.84, "direction": "along a", "saddle_above_the_lowest_form_eV": 1.52}], "neighbours_of_the_moving_atom": {"at_the_limiting_saddle": "4 Al at 2.59 Å and 4 Ti at 3.13 Å", "nearest_other_atom_there": "Co at 3.62 Å", "nearest_Al_there_had_they_not_moved": "2.42 to 2.47 Å", "nearest_Al_when_it_is_on_its_lattice_site": "8 at 2.83 Å"}, "size_correction_in_the_barrier_eV": -0.02, "by_the_learned_potential_alone": {"barrier_eV": 1.46, "energies_along_the_limiting_hop_without_size_correction_eV": [0.0, 0.46, 1.18, 1.49, 1.16, 0.44, 0.0], "limiting_hop_bows_by_Å": 0.0}}, "structure": {"cell": {"a": 2.837, "c": 9.638}, "sites": [["Ti", "1a", 0, 0, 0], ["Co", "2g", 0, 0, 0.352], ["Al", "1d", 0.5, 0.5, 0.5], ["Al", "2h", 0.5, 0.5, 0.2065]], "relaxed_in": "r²SCAN", "starting_structure": "a calculated one from the Alexandria database"}, "ground_state": {"method": "r²SCAN", "program": "our DFT code", "energy_above_hull_meV_per_atom": 40, "magnetic_order": "antiferromagnetic"}, "repeats": [{"of": "a search for hops corrected by DFT", "report": ["The barrier for Ti by vacancies isn't settled in VASP, since a calculation of the supercell couldn't be completed."]}], "notes_on_the_results": {"notes": ["For the vacancy, DFT's energy is that of a structure which the potential relaxed and DFT didn't, since DFT's forces on it were already small. Only hops between Ti's own sites were tried, though in an alloy a path through another element's may be lower.", "The supercell's net moment is 1.9 μB with the vacancy at rest, and 1.0 at the saddle, where the moving Ti has 0.7. Each was started from one pattern of spins, and other states of the spins or orbitals, which weren't searched, could shift the barrier.", "On the potential's vacancy and saddle, r²SCAN found forces of 0.07 eV/Å (rms). Relaxing the saddle in r²SCAN moved atoms by up to 0.04 Å. That took 1 step for the saddle.", "No barrier is given for all three directions, since Ti's sites don't join up in all three directions by hops of up to 6.3 Å, the longest that the search follows.", "In the supercell the potential has 1.49 eV for the saddle that limits its own easiest path, and on the same structures, with no atom moved, a second potential, MACE-MPA-0, has 1.33 eV.", "The search follows a limited number of forms and hops, and can miss a lower path. Of 2 candidate hops, 1 was followed to a saddle.", "The remaining notes are on the crystal's structure and ground state.", "In its magnetic order, a distortion strains the crystal by up to 0.8%, which is averaged out in the structure that is given."]}, "run_times": {"this_property": ["The learned potential PET-OMat, relaxations and nudged elastic bands for a vacancy's hops, then single points of the smaller cell in MACE-MPA-0 (71 atoms, at least 1 path, minima and saddles relaxed again with 287 atoms): 66 s on 16 vCPUs (AMD EPYC).", "The learned potential PET-OMat, finite-difference Hessian to precondition DFT's steps, 2 runs (71 atoms): 38 to 41 s each on 4 vCPUs (AMD EPYC).", "Our DFT code, r²SCAN single point, 3 runs (71 atoms, 4×4×4 k-mesh, spin-polarised): 6.7 to 9.1 min each on 16 vCPUs (AMD EPYC), summing to 23 min.", "Together these used 6.6 vCPU-hours."]}}